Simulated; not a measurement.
{"material": "amorphous SiO₂/largely crystalline HfO₂ with an oxide layer of 75% Pm and 25% W", "family": "dipole layers between amorphous silica and largely crystalline hafnia", "design": {"dopant": "W", "codopant": "Pm", "share": 75}, "added_cations_1e14_per_cm2": {"Pm": 5.44, "W": 1.81}, "method": "Learned potentials made this structure. NEP89 quenched the two films, and PET-MAD relaxed them, and then, with every mass set to 25 u, melted the middle of the stack at 5000 K, held it at 3200 K for 4.5 ps, cooled it to 1400 K in 9 ps and then to 100 K, and relaxed it. r²SCAN in our DFT code at 500 eV (PAW, Γ point, dipole correction) then relaxed it for up to 12 steps, towards 0.12 eV/Å. Atoms tagged 0 stayed where the potentials put them, and those tagged 2 moved as one body. The undoped stacks' and crystalline oxides' values were calculated beforehand in our DFT code, with the same PAW files. A threshold shift is the vacuum step of a blank, which is the same stack with a layer of HfO₂, less this stack's. The learned potential is poor for open 4f shells, so it melted La in place of Pm, and only the DFT relaxation tells the two apart. There Pm is trivalent, with its 4f electrons held in the core, so their levels are left out of the gap.", "check_against_measurements": "This method missed its check: for six elements, differences between mean shifts were 0.32 V off, where 0.25 was allowed and predicting no change gives 0.44. That supports a large change's direction, and not its size. The other quantities are unchecked. No measured shift was compared for Pm. No measured shift was compared for W.", "limits": "There is no silicon channel, gate metal or fixed charge, and the layer was put at the interface by hand. The potentials have no explicit long-range electrostatics. PET-MAD's energies favour large dipoles more than r²SCAN's do, so it probably exaggerates differences between layers. The slab's free faces can set its gap. The melt's height is fixed by an assumed volume for each oxide, which the added thickness mostly repeats.", "note": "This is one small glass. Its step scatters from glass to glass by 0.6 to 1.2 V, depending on the layer, so only the mean of many is a prediction. A state's shares are as our DFT code divides it among the atoms, and another division would give other shares.", "caution": "Some of these results are doubtful; see the notes after them.", "zero_of_the_shifts": "The blank only adds HfO₂ to HfO₂, which should shift nothing, yet its vacuum step lies 0.26 ± 0.05 V from that of the stack with no layer, for an unknown cause. So the zero of these shifts is unsure by about that much, and those from the blank were mostly more negative than the measured ones.", "threshold_shift_of_all_cells_V": {"mean": -0.418, "standard_error": 0.075, "cells": 128, "mean_from_the_stack_with_no_layer": -0.153}, "r2SCAN": {"vacuum_step_hafnia_less_silica_eV": -0.869, "slab_gap_eV": 3.561, "highest_filled_state_shares": {"Si": 0.0, "O": 0.95, "Hf": 0.04, "Pm": 0.0, "W": 0.0}, "lowest_empty_state_shares": {"Si": 0.01, "O": 0.38, "Hf": 0.02, "Pm": 0.05, "W": 0.54}, "threshold_shift_V": -0.825, "largest_force_left_eV_per_angstrom": 0.05, "dopants": {"Pm": {"effective_coordination_number": 5.42, "oxygen_bond_angstrom": 2.382, "share_of_its_oxygens_on_Si": 0.21, "share_of_its_oxygens_on_Hf": 0.61}, "W": {"effective_coordination_number": 4.76, "oxygen_bond_angstrom": 1.843, "share_of_its_oxygens_on_Si": 0.1, "share_of_its_oxygens_on_Hf": 0.3}}, "Si_O_Si_bridges": 45, "oxygens_on_one_Si": 6, "O_O_bonds": 0}, "structure_from_the_learned_potentials": {"cell_angstrom": [10.5, 10.5, 30.0], "elements": "Si O O O O O Si O O O O O Si Si O Si O O O Si O O O Si O Si Si Si O O Si Si O Si Si Si O O O Si Si O Si O O Si O O O O O Si O Si O O O O Si O Si O Si O O O O O O O O O O O O O O O Hf Hf O O O O O Hf Hf Hf Hf O O O O O O O Hf O Hf Hf O Hf O Hf Hf O O O O O Hf O O O O O O Hf O O O Hf O O Hf Hf O Hf O O Hf O Hf Hf O Hf O O O O O O Hf Hf O Pm Pm O Pm O Pm O Pm O O O O W W O O O O Pm O O O", "tags": "11011111001111111000010010000111011000100000100000101010101000101110011111122212122121211121221121222221222111211212211212111112221221221112221111111111111111111111111", "positions_angstrom": [[0.698, 2.371, 11.596], [1.162, 5.344, 12.78], [5.498, 1.942, 7.855], [4.78, 7.286, 11.693], [7.936, 1.404, 12.757], [3.415, 8.116, 9.724], [2.445, 6.885, 9.388], [3.142, 2.803, 14.174], [8.62, 5.064, 6.755], [3.021, 6.167, 8.061], [4.272, 1.198, 12.647], [7.838, 3.404, 10.93], [4.8, 8.353, 10.494], [7.032, 2.353, 11.867], [4.591, 8.196, 14.168], [5.254, 5.811, 12.221], [3.875, 4.918, 12.312], [2.45, 4.68, 5.852], [6.457, 4.384, 8.084], [3.416, 8.642, 6.316], [3.221, 0.674, 7.495], [8.245, 5.675, 9.338], [1.993, 8.897, 7.112], [6.089, 3.212, 7.033], [9.122, 5.525, 11.772], [8.752, 9.887, 7.377], [2.376, 6.126, 6.546], [6.188, 8.374, 7.867], [5.011, 3.895, 6.029], [3.784, 1.458, 9.952], [2.342, 4.827, 11.778], [4.731, 0.864, 11.133], [9.232, 0.253, 6.078], [7.927, 5.024, 10.792], [10.079, 4.818, 12.904], [0.744, 7.982, 7.639], [3.233, 3.182, 7.848], [9.786, 8.64, 7.55], [0.992, 7.558, 9.173], [7.53, 5.58, 7.871], [8.826, 3.444, 6.656], [0.48, 1.343, 7.695], [0.002, 1.269, 6.136], [3.533, 9.895, 5.286], [2.319, 5.834, 10.547], [3.462, 3.5, 6.248], [7.404, 2.807, 6.185], [4.726, 8.61, 7.249], [8.807, 0.345, 8.696], [3.287, 2.171, 5.341], [5.363, 2.175, 15.177], [3.953, 1.818, 8.397], [1.268, 1.266, 12.706], [2.821, 0.724, 5.889], [1.965, 3.339, 11.253], [9.991, 2.781, 5.728], [6.202, 1.396, 10.825], [9.069, 2.975, 8.198], [4.732, 2.35, 13.725], [6.768, 6.92, 7.449], [9.789, 1.638, 8.755], [0.836, 6.633, 6.708], [1.974, 1.573, 14.247], [7.237, 9.408, 7.203], [4.577, 9.762, 11.228], [10.485, 1.796, 10.249], [10.161, 3.227, 12.486], [3.229, 7.18, 5.635], [1.272, 0.677, 5.374], [6.41, 5.468, 11.167], [5.867, 3.118, 12.796], [6.06, 8.422, 9.492], [2.377, 0.229, 19.113], [6.854, 10.452, 15.949], [4.916, 1.291, 17.875], [10.056, 5.434, 24.665], [1.999, 5.439, 24.704], [7.567, 3.691, 22.896], [4.37, 0.605, 19.644], [0.851, 0.184, 24.285], [6.205, 1.081, 20.444], [10.093, 3.683, 22.708], [2.0, 8.933, 24.704], [2.434, 7.318, 19.398], [4.8, 5.445, 24.646], [1.244, 0.32, 20.801], [3.431, 8.938, 23.17], [9.672, 3.819, 20.375], [2.513, 3.681, 20.245], [4.506, 9.092, 19.793], [4.802, 1.945, 24.648], [1.586, 8.941, 21.283], [10.093, 7.185, 22.708], [4.842, 7.19, 22.688], [0.81, 2.418, 20.432], [8.528, 2.048, 21.107], [8.684, 5.441, 23.192], [4.522, 6.108, 18.517], [8.683, 1.941, 23.192], [0.851, 7.186, 24.287], [7.569, 7.193, 22.897], [6.092, 0.193, 24.28], [4.801, 8.943, 24.644], [4.368, 7.039, 20.27], [0.852, 3.685, 24.287], [2.313, 0.185, 22.886], [4.841, 3.688, 22.692], [8.079, 1.156, 18.27], [10.235, 6.835, 16.367], [8.884, 5.594, 21.097], [6.093, 3.692, 24.279], [4.229, 5.736, 15.819], [6.287, 6.443, 20.39], [7.241, 5.443, 24.709], [3.294, 1.81, 21.028], [2.315, 3.688, 22.89], [10.056, 8.942, 24.664], [7.284, 8.751, 16.841], [7.507, 3.919, 19.825], [2.003, 1.935, 24.704], [3.418, 5.438, 21.109], [6.093, 7.193, 24.276], [4.913, 3.6, 19.763], [0.937, 4.991, 20.494], [8.168, 7.286, 19.985], [6.212, 5.092, 18.748], [2.097, 7.943, 15.482], [3.432, 1.938, 23.172], [7.244, 1.944, 24.714], [7.565, 0.195, 22.898], [6.319, 2.979, 21.019], [7.241, 8.944, 24.71], [3.431, 5.44, 23.172], [8.141, 0.19, 20.028], [2.312, 7.188, 22.885], [8.683, 8.944, 23.191], [10.13, 0.162, 19.676], [6.325, 3.849, 17.134], [8.399, 8.961, 21.132], [4.84, 0.191, 22.691], [10.061, 1.935, 24.661], [10.091, 0.182, 22.705], [0.933, 7.08, 20.694], [6.793, 1.724, 16.842], [7.161, 7.035, 15.596], [9.153, 0.768, 14.465], [3.936, 3.483, 16.758], [0.85, 9.544, 17.098], [0.196, 1.66, 17.844], [5.857, 5.911, 13.693], [8.777, 4.855, 16.448], [9.054, 9.243, 15.96], [3.002, 8.668, 17.679], [7.518, 9.014, 18.79], [9.514, 4.972, 14.352], [8.493, 2.376, 15.925], [2.711, 0.212, 14.664], [0.279, 8.412, 15.797], [5.34, 6.984, 15.225], [2.363, 3.283, 18.325], [10.065, 7.445, 19.438], [9.823, 3.694, 18.376], [5.248, 8.202, 16.714], [2.547, 8.94, 13.394], [0.808, 1.916, 15.301], [0.244, 9.075, 14.044], [7.71, 6.328, 18.148]]}, "structure_after_r2SCAN": {"cell_angstrom": [10.5, 10.5, 30.0], "elements": "Si O O O O O Si O O O O O Si Si O Si O O O Si O O O Si O Si Si Si O O Si Si O Si Si Si O O O Si Si O Si O O Si O O O O O Si O Si O O O O Si O Si O Si O O O O O O O O O O O O O O O Hf Hf O O O O O Hf Hf Hf Hf O O O O O O O Hf O Hf Hf O Hf O Hf Hf O O O O O Hf O O O O O O Hf O O O Hf O O Hf Hf O Hf O O Hf O Hf Hf O Hf O O O O O O Hf Hf O Pm Pm O Pm O Pm O Pm O O O O W W O O O O Pm O O O", "tags": "11011111001111111000010010000111011000100000100000101010101000101110011111122212122121211121221121222221222111211212211212111112221221221112221111111111111111111111111", "positions_angstrom": [[0.73, 2.431, 11.602], [1.296, 5.354, 12.763], [5.498, 1.942, 7.855], [4.799, 7.272, 11.544], [8.039, 1.472, 12.743], [3.39, 8.203, 9.665], [2.464, 6.921, 9.382], [3.126, 3.112, 14.044], [8.62, 5.064, 6.755], [3.021, 6.167, 8.061], [4.278, 1.306, 12.673], [7.898, 3.416, 10.868], [4.762, 8.426, 10.464], [7.112, 2.371, 11.836], [4.585, 8.514, 13.842], [5.322, 5.877, 12.18], [3.997, 4.889, 12.208], [2.45, 4.68, 5.852], [6.457, 4.384, 8.084], [3.416, 8.642, 6.316], [3.221, 0.674, 7.495], [8.274, 5.694, 9.301], [1.993, 8.897, 7.112], [6.089, 3.212, 7.033], [9.295, 5.541, 11.628], [8.752, 9.887, 7.377], [2.376, 6.126, 6.546], [6.188, 8.374, 7.867], [5.011, 3.895, 6.029], [3.825, 1.497, 9.963], [2.44, 4.839, 11.739], [4.764, 0.914, 11.16], [9.232, 0.253, 6.078], [8.023, 5.04, 10.767], [10.197, 4.925, 12.849], [0.744, 7.982, 7.639], [3.233, 3.182, 7.848], [9.786, 8.64, 7.55], [0.989, 7.546, 9.165], [7.53, 5.58, 7.871], [8.826, 3.444, 6.656], [0.48, 1.343, 7.695], [0.002, 1.269, 6.136], [3.533, 9.895, 5.286], [2.399, 5.872, 10.533], [3.462, 3.5, 6.248], [7.404, 2.807, 6.185], [4.726, 8.61, 7.249], [8.807, 0.345, 8.696], [3.287, 2.171, 5.341], [5.321, 2.644, 15.11], [3.953, 1.818, 8.397], [1.37, 1.404, 12.78], [2.821, 0.724, 5.889], [1.992, 3.376, 11.178], [9.991, 2.781, 5.728], [6.261, 1.358, 10.853], [9.069, 2.975, 8.198], [4.717, 2.602, 13.638], [6.768, 6.92, 7.449], [9.789, 1.638, 8.755], [0.836, 6.633, 6.708], [1.98, 1.919, 14.323], [7.237, 9.408, 7.203], [4.514, 9.819, 11.25], [10.501, 1.813, 10.263], [10.227, 3.3, 12.524], [3.229, 7.18, 5.635], [1.272, 0.677, 5.374], [6.552, 5.523, 11.222], [5.931, 3.183, 12.684], [6.039, 8.524, 9.477], [2.404, 1.048, 18.81], [7.098, 11.025, 15.86], [4.963, 2.021, 17.68], [10.087, 6.229, 24.426], [2.03, 6.235, 24.465], [7.598, 4.487, 22.657], [4.428, 1.359, 19.428], [0.882, 0.98, 24.046], [6.266, 1.851, 20.195], [10.125, 4.479, 22.469], [2.031, 9.729, 24.465], [2.51, 8.15, 18.957], [4.832, 6.241, 24.407], [1.35, 1.081, 20.584], [3.463, 9.734, 22.931], [9.712, 4.598, 20.123], [2.577, 4.463, 19.968], [4.584, 9.872, 19.367], [4.834, 2.74, 24.409], [1.954, 9.723, 20.99], [10.124, 7.981, 22.469], [4.873, 7.986, 22.448], [0.876, 3.194, 20.161], [8.578, 2.83, 20.871], [8.715, 6.237, 22.953], [4.567, 6.738, 18.288], [8.715, 2.737, 22.953], [0.883, 7.982, 24.048], [7.6, 7.989, 22.658], [6.123, 0.989, 24.041], [4.832, 9.738, 24.405], [4.412, 7.835, 19.908], [0.884, 4.481, 24.048], [2.344, 0.981, 22.647], [4.872, 4.484, 22.452], [8.231, 1.938, 18.064], [10.388, 7.166, 16.241], [8.902, 6.346, 20.863], [6.125, 4.488, 24.04], [4.156, 6.225, 15.7], [6.331, 7.256, 20.109], [7.272, 6.239, 24.47], [3.307, 2.567, 20.791], [2.347, 4.484, 22.65], [10.088, 9.737, 24.425], [7.311, 9.176, 16.68], [7.534, 4.691, 19.615], [2.034, 2.73, 24.465], [3.38, 6.318, 20.837], [6.125, 7.989, 24.037], [4.928, 4.358, 19.561], [0.983, 5.761, 20.176], [8.257, 8.077, 19.806], [6.309, 5.865, 18.505], [2.224, 8.47, 15.43], [3.464, 2.734, 22.933], [7.275, 2.74, 24.475], [7.597, 0.99, 22.659], [6.357, 3.744, 20.793], [7.272, 9.74, 24.471], [3.463, 6.236, 22.933], [8.222, 0.967, 19.786], [2.344, 7.984, 22.646], [8.715, 9.74, 22.952], [10.226, 0.927, 19.503], [6.409, 4.522, 16.948], [8.429, 9.755, 20.911], [4.871, 0.987, 22.452], [10.092, 2.731, 24.422], [10.123, 0.977, 22.466], [1.169, 7.84, 20.378], [6.896, 2.356, 16.644], [7.108, 7.415, 15.418], [9.134, 1.111, 14.574], [4.092, 4.09, 16.603], [0.781, 10.001, 16.986], [0.397, 2.448, 17.777], [5.805, 6.118, 13.672], [8.757, 5.405, 16.228], [9.052, 9.454, 15.696], [3.06, 9.641, 17.343], [7.615, 9.756, 18.556], [9.602, 5.309, 14.231], [8.444, 3.019, 15.613], [2.799, 0.662, 14.918], [0.365, 8.783, 15.713], [5.294, 7.416, 15.045], [2.41, 3.967, 18.066], [10.167, 8.244, 19.316], [9.834, 4.416, 18.126], [5.244, 8.8, 16.402], [2.61, 9.563, 13.427], [0.778, 2.295, 15.311], [0.378, 9.48, 13.965], [7.779, 7.146, 17.896]]}, "notes_on_the_results": {"known_limit": "Where our DFT code holds a lanthanide's 4f shell in the core, it uses pslibrary's PAW files with an added f projector. That projector was set by agreement with VASP, so a repeat in VASP isn't wholly independent. "}, "run_times": ["melt and quench of 2 cells with the learned potential PET-MAD, 64 runs (167 atoms): 3,200 to 5,192 s each on 4 vCPUs (AMD EPYC, Intel Xeon).", "r²SCAN relaxation in our DFT code, 128 runs (167 atoms): 168 to 844 s each on 16 vCPUs (AMD EPYC, Intel Xeon).", "HSE06 single point in our DFT code, 4 runs (167 atoms): 476 to 1,114 s each on 16 vCPUs (AMD EPYC, Intel Xeon)."]}